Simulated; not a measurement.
{"property": "XPS core-level shifts at a defect", "host": "zinc-blende AlAs", "formula": "AlAs", "space_group": "F-43m", "defect": "C on a site of As next to an interstitial H", "symbol": "C_As–H_i(0)", "charge": 0, "series": ["Core-level shifts of C in zinc-blende AlAs", "Core-level shifts of the host's atoms around a guest on a site of As next to an interstitial H in zinc-blende AlAs"], "method": "Every value is calculated by DFT, and not measured, in the plane-wave PAW program VASP 6.6.1. The cell has 216 sites, on a lattice from r²SCAN in our DFT code, with one mean-value k-point, a cutoff of 410 eV and the PAW files Al_GW, As_GW, C and H. The start is the lowest state of this charge in an earlier search of many sites, shapes and spins, in r²SCAN and HSE06. Its relaxation is in the meta-GGA r²SCAN, as a closed shell. That state's bonds, charges and core levels are used to choose at most three atoms, within 5.5 Å of the defect. On that structure, r²SCAN, the screened hybrid HSE06 and the GGA PBEsol give each one's binding energy as the difference of two total energies (ΔSCF), without and with a whole core hole. Its electron leaves the cell, the valence electrons relax, and the atoms and the other core electrons are held. The hole has no spin, and there is no spin–orbit coupling. Such an energy holds a constant of the PAW file, so only its shift is given, from a reference in the same supercell. Our own code aligns each cell with the perfect one by its far atoms' core levels, and takes out the potential of a charged defect's images, as Kumagai and Oba's point charges (Phys. Rev. B 89, 195205) in the crystal's calculated static permittivity. Bader charges are from critic2, with the smooth valence density summed in the whole density's basins, so they can differ from all-electron ones. The warm-ups start from neutral atoms' density, which in a charged cell draws a harmless warning from VASP's mixer (BRMIX).", "definitions": "A positive shift is to a higher binding energy. It's that between two peaks of one sample, with one Fermi level, in the limit of few defects. A defect that moves the Fermi level also moves all the peaks together, which isn't counted. A charged defect's own potential is counted, with no screening by free carriers or by a nearby defect of the other sign. The initial-state part is from the Kohn–Sham core level in the ground state, and the screening part is the rest, which is negative where the electrons screen the hole better than at the reference. The final state is the one that an SCF with a closed shell reached, and there are no satellites, widths or intensities. Few atoms lie beside a dilute defect, so a shift doesn't show that its peak could be seen. A small v is a vacancy.", "lab_check": "This method missed its lab check, whose mark was a mean miss of 25%. On 36 shifts of a host's atom with one or two known bonds changed, r²SCAN's mean miss was 0.63 eV, or 56% of the measured shifts' mean size (59% in HSE06 and 52% in PBEsol). Of the 34 that were measured at 0.3 eV or more, it gave 33 the right sign and 1 almost no shift, but it gave the smaller shift of Si–H in silicon the wrong sign. All are lines of O, C, Si, Ge or As, so no metal's line was checked, and none was measured at a lone defect in a bulk crystal. They are of the same bond at a surface, at an interface or in a film, where its strain, screening and charge differ. Our shift was too large in 13 of the 14 where our defect was charged (mostly O–H), and too small in 15 of the 22 where it was neutral. On 6 shifts between two forms of a guest, mostly in heavily doped or implanted samples, r²SCAN's mean miss was 2.55 eV (89%), with every sign right. Most of that miss is from two shifts in SiO₂ between forms of opposite charge, which it made about 2.5 times too large.", "known_error": "In our tests in r²SCAN, a cell about twice as large moved 35 shifts at 16 charged defects by a mean 0.02 eV (1.5% of their mean size) and at most 0.08, and 12 shifts at 6 neutral ones by a mean 0.04 eV (6%) and at most 0.15, at a deep defect in silicon. A cutoff of 600 eV with harder PAW files for the light elements moved 20 shifts by a mean 0.01 eV (0.7%). Like atoms' core levels in the perfect cells differ by up to 0.04 eV, and mostly by under 0.01, so a shift of under 0.1 eV means little. Searching 61 defects again, with three times the random moves, found a lower state at 7 of their 183 stable charges (4%).", "notes": ["H has no core level.", "With one k-point, atoms that should be alike beside a deep defect in silicon can differ in their places and shifts, and the most shifted of them is the one given. This host has shown the same error.", "In our tests on a few gas molecules, the frozen core of this PAW file for Al put two Al 2p shifts a mean 0.15 eV (12%) off all-electron ΔSCF's in PySCF.", "This PAW file for As freezes the shallow 3d shell that holds the hole, which can put its shifts off, above all beside O or F. "], "lines": [{"line": "C 1s", "atom": "C1", "which": "the defect's own C", "neighbours_in_r²SCAN": "1 H at 1.13 Å and 3 Al at 2.02 Å", "Bader_charge_in_r²SCAN_e": -1.94, "against": "the line of C_As(-1) in the same crystal", "shift_eV": {"r²SCAN": 0.7, "HSE06": 0.67, "PBEsol": 0.59}, "agreement_between_methods": "The three methods agree on the sign. They span 0.11 eV, or 17% of their mean size.", "parts_in_r²SCAN_eV": {"initial_state": 0.47, "screening": 0.23}, "alignment_and_images_included_in_r²SCAN_eV": 0.23, "reference_sites_in_r²SCAN": [{"neighbours": "4 Al at 2.01 to 2.02 Å", "Bader_charge_e": -2.78}]}, {"line": "Al 2p", "atom": "Al5", "which": "the Al whose bonds the defect changes most, or one of several such, which is on or near a site of its own, 2.0 Å from the nearest part of the defect", "neighbours_in_r²SCAN": "1 C at 2.02 Å and 3 As at 2.48 to 2.53 Å", "Bader_charge_in_r²SCAN_e": 2.07, "against": "the line of Al in the perfect crystal", "shift_eV": {"r²SCAN": -0.07, "HSE06": -0.07, "PBEsol": -0.06}, "agreement_between_methods": "The three methods agree that it's within 0.1 eV of zero. They span 0.01 eV.", "parts_in_r²SCAN_eV": {"initial_state": -0.19, "screening": 0.12}, "alignment_and_images_included_in_r²SCAN_eV": -0.02, "reference_sites_in_r²SCAN": [{"neighbours": "4 As at 2.46 Å", "Bader_charge_e": 1.99}]}, {"line": "As 3d", "atom": "As8", "which": "of the As at and around the defect, the one with the largest initial-state shift, which is on or near a site of its own, 3.5 Å from the nearest part of the defect", "neighbours_in_r²SCAN": "4 Al at 2.40 to 2.48 Å", "Bader_charge_in_r²SCAN_e": -1.99, "against": "the line of As in the perfect crystal", "shift_eV": {"r²SCAN": 0.24, "HSE06": 0.25, "PBEsol": 0.22}, "agreement_between_methods": "The three methods agree on the sign. They span 0.03 eV, or 13% of their mean size.", "parts_in_r²SCAN_eV": {"initial_state": 0.26, "screening": -0.02}, "alignment_and_images_included_in_r²SCAN_eV": -0.02, "reference_sites_in_r²SCAN": [{"neighbours": "4 Al at 2.46 Å", "Bader_charge_e": -1.99}]}], "structure_in_r²SCAN": {"shape": "One C lies 0.34 Å from a 4-fold site of As, with 1 H at 1.13 Å and 3 Al at 2.02 Å. One H lies between the sites, with 1 C at 1.13 Å and 4 Al at 2.13 to 2.53 Å. Those two atoms are 1.13 Å apart.", "largest_force_eV_per_Å": 0.03, "triplet_above_the_closed_shell_at_this_structure_and_k_point_eV": 1.93, "nearest_and_most_shifted_atoms": {"columns": "atom, x, y and z (Å from the defect's middle), Bader charge (e), and initial-state shift (eV; Al 2p, As 3d and C 1s) from its own site in the perfect crystal, or for one of the defect's own atoms from its reference", "rows": ["C1 -0.327 -0.325 0.325 -1.94 +0.47", "H2 0.327 0.325 -0.325 -0.22 –", "Al3 -1.402 -1.400 -1.000 +2.07 -0.19", "Al4 -1.402 1.000 1.400 +2.07 -0.19", "Al5 0.997 -1.400 1.400 +2.07 -0.19", "Al6 1.554 1.558 -1.558 +1.92 +0.71", "As7 2.743 2.745 0.156 -1.99 +0.26", "As8 2.743 -0.156 -2.745 -1.99 +0.26", "As9 -0.161 2.747 -2.747 -1.99 +0.26", "As10 -0.147 -2.955 2.955 -1.99 -0.13", "As11 -2.958 -0.143 2.954 -1.99 -0.13", "As12 -2.958 -2.954 0.143 -1.99 -0.13", "As13 2.614 -2.890 0.156 -1.98 -0.06", "As14 2.614 -0.156 2.890 -1.98 -0.06", "As15 -0.159 2.618 2.889 -1.98 -0.05", "As16 -0.159 -2.889 -2.618 -1.98 -0.05"]}, "references": {"C_As(-1)": "One C lies on a 4-fold site of As, with 4 Al at 2.01 to 2.02 Å."}, "primitive_cell_Å": ["2.8394 -2.8394 0.0000", "-2.8394 0.0000 -2.8393", "2.8394 2.8394 0.0000"], "supercell_matrix": [[-3, -6, -3], [-3, 0, 3], [-3, 0, -3]], "nearest_image_Å": 17}, "run_times": ["r²SCAN relaxation in VASP, with core levels and a triplet's single point, 2 runs (216 to 217 atoms): 1,531 to 2,228 s each on 16 vCPUs (AMD EPYC).", "r²SCAN relaxation of the perfect cell in VASP, with core levels (216 atoms): 523 s on 16 vCPUs (AMD EPYC).", "r²SCAN single point in VASP, and its Bader charges in critic2, 3 runs (216 to 217 atoms): 444 to 734 s each on 16 vCPUs (AMD EPYC, Intel Xeon).", "r²SCAN single points without a core hole and with each, in VASP, from a semilocal warm-up, 4 runs (216 to 217 atoms): 763 to 1,550 s each on 16 vCPUs (AMD EPYC, Intel Xeon).", "HSE06 single point without a core hole, in VASP, from a semilocal warm-up, 3 runs (216 to 217 atoms): 1,238 to 2,268 s each on 16 vCPUs (AMD EPYC).", "HSE06 single point with a core hole, in VASP, from a semilocal warm-up, 6 runs (216 to 217 atoms): 1,368 to 2,208 s each on 16 vCPUs (AMD EPYC).", "PBEsol single points without a core hole and with each, in VASP, from a semilocal warm-up, 4 runs (216 to 217 atoms): 350 to 1,337 s each on 16 vCPUs (AMD EPYC, Intel Xeon).", "PBEsol single point without a core hole, in VASP, from a semilocal warm-up (216 atoms): 235 s on 16 vCPUs (AMD EPYC)."]}